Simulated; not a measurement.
{"formula": "Zn2Sn2AsP3", "space_group": "C2", "property": "Pockels effect", "method": {"name": "r²SCAN perturbation theory for χ⁽²⁾, the Raman tensors, the Born charges and the vibrations at Γ, in a clamped cell at 0 K and at low optical frequency", "program": "The DFT code, with our own scripts for combining those by Veithen, Gonze and Ghosez's formula", "known_error": "In our tests on three crystals whose gaps in r²SCAN are under 1.5 eV, CdSe's r was 0.9 times the measured one, GaAs's 1.4 times, and CuCl's had the wrong sign."}, "notes": ["r is in Voigt's notation, with x along a, y along b and z normal to both. Symmetry gives the entries that aren't listed, and all change sign in the inverted crystal.", "Each largest value is over all polarisations of the light and directions of the field. The field's sense, which isn't given, is the one that makes r positive, and its parts' signs follow that.", "A field E changes the refractive index n by −n³rE/2.", "The electrons' and the ions' parts are given for the six largest entries only.", "The values leave out spin–orbit coupling."], "values": {"largest_r_pm_per_V": 3.24, "largest_n3r_pm_per_V": 122, "largest_n3r_over_the_permittivity_along_the_field_pm_per_V": 9.05, "of_the_largest_r": {"light_polarised": "at θ = 74° from z and φ = 142° from x", "field": "at θ = 75° from z and φ = 144° from x", "electrons_part_pm_per_V": 4.12, "ions_part_pm_per_V": -0.88, "clamped_permittivity_along_the_field": 13.5, "vibrations_that_give_most": [{"frequency_cm-1": 307, "part_pm_per_V": -0.56, "kinetic_energy": "86% on P"}, {"frequency_cm-1": 223, "part_pm_per_V": 0.21, "kinetic_energy": "68% on As and 21% on Sn"}, {"frequency_cm-1": 344, "part_pm_per_V": -0.19, "kinetic_energy": "87% on P"}]}, "r_pm_per_V": {"r12": -2.16, "r61": -2.16, "r32": 2.06, "r43": 2.05, "r41": 1.79, "r52": 1.7, "r63": 1.7, "r22": -0.13}, "electrons_parts_pm_per_V": {"r12": -2.75, "r61": -2.8, "r32": 2.52, "r43": 2.48, "r41": 2.11, "r52": 2.1}, "ions_parts_pm_per_V": {"r12": 0.59, "r61": 0.64, "r32": -0.46, "r43": -0.43, "r41": -0.32, "r52": -0.39}, "refractive_indices_for_light_polarised": {"at θ = 12° from z and φ = 0° from x": 3.322, "along b": 3.341, "at θ = 78° from z and φ = 180° from x": 3.367}}, "structure": {"cell": {"a": 12.781, "b": 5.695, "c": 5.71, "beta": 116.55}, "sites": [["Zn", "4c", 0.1293, 0, 0.8695], ["Sn", "4c", 0.1256, 0.512, 0.379], ["As", "2a", 0, 0.229, 0], ["P", "2b", 0, 0.7797, 0.5], ["P", "4c", 0.2501, 0.2582, 0.7693]], "relaxed_in": "r²SCAN", "starting_structure": "a calculated one from the Open Quantum Materials Database"}, "ground_state": {"method": "r²SCAN", "program": "dft", "energy_above_hull_meV_per_atom": 3, "magnetic_order": "none"}, "notes_on_the_results": {"notes": ["The electrons' response keeps r²SCAN's own gap, which is about 1.0 eV on its k-mesh, though a mesh can miss the band edges. The cell is clamped, as above its acoustic resonances, so the part that a piezoelectric strain adds is left out.", "The product n³r is largest for about the same light and field as r.", "The ratio of n³r to the clamped permittivity along the field is largest for about the same light and field as r.", "The remaining notes are on the crystal's structure and ground state.", "At its size, the gap in r²SCAN is typically 20 to 40% too narrow, by our tests, and can be under half the real one."]}, "run_times": {"this_property": ["r²SCAN DFPT Raman tensors and χ⁽²⁾ with their ground state (8 atoms, 4×4×4 k-mesh, 11×11×11 k-mesh for the density and further k-points of its own for the field's response): 17 min on 16 vCPUs (AMD EPYC).", "r²SCAN DFPT Γ-point phonons, permittivity and Born charges with their ground state (8 atoms, 128 k-points, 9×9×9 k-mesh for the density and further k-points of its own for the field's response): 2.2 min on 16 vCPUs (AMD EPYC).", "Together these used 5.0 vCPU-hours."]}}